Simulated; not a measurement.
{"formula": "Ti2CuZn", "space_group": "Fm-3m", "property": "plasma frequency and Fermi velocity", "method": {"name": "r²SCAN", "program": "The DFT code and BoltzTraP2 26.3.1", "known_error": "In our tests on 28 metals, its plasma frequencies missed the measured ones by 13% in the median and were mostly too high, most of all in the magnets Fe and FeSn, at 1.7 and 2.6 times the measured."}, "notes": ["BoltzTraP2 interpolated the bands from 286 irreducible k-points. The sums over the Fermi surface are at 300 K, without spin–orbit coupling. The plasma frequency is Drude's, unscreened. All electrons are taken to have one mean free path λ, which isn't calculated. Correlations that make electrons heavier are left out.", "These are the figures of the magnetic order that is given, and can change much with that order.", "The remaining notes are on the crystal's structure and ground state.", "r²SCAN can give a metal moments that are too large, or that the real one lacks, and can choose the wrong order."], "values": {"plasma_frequency_eV": 3.9, "rms_fermi_velocity_1e5_m_per_s": 3.25, "resistivity_times_mean_free_path_1e-16_ohm_m2": 11.7, "spin_polarisation_of_current_percent": -32}, "structure": {"cell": {"a": 6.206}, "sites": [["Ti", "8c", 0.25, 0.25, 0.25], ["Cu", "4a", 0, 0, 0], ["Zn", "4b", 0.5, 0.5, 0.5]], "relaxed_in": "r²SCAN", "starting_structure": "a calculated one from the Alexandria database"}, "ground_state": {"method": "r²SCAN", "program": "dft", "energy_above_hull_meV_per_atom": 61, "magnetic_order": "ferromagnetic"}, "notes_on_the_results": {"notes": ["The mean plasma frequency is 2.27 eV for the majority spin and 3.18 eV for the minority spin, which add in squares. In these sums the two spins have 0.48 and 0.34 states per eV and atom, with root-mean-square velocities of 2.47 and 4.10 × 10⁵ m/s. With one relaxation time, the current's spin polarisation is 32%, in favour of the minority spin.", "The remaining notes are on the crystal's structure and ground state.", "The search of magnetic orders also led to another form, with space group I4/mmm and 14.80 Å³ per atom, which is 19 meV per atom lower, and which the energy above the hull doesn't count."]}, "run_times": {"this_property": ["r²SCAN single point with band energies, 3 runs (4 atoms, 16×16×16 k-mesh, spin-polarised): from 18 s (bands at 120 k-points) to 25 s (bands at 286 k-points) on 4 vCPUs (Intel Xeon), summing to 63 s.", "r²SCAN single point with band energies, 2 runs (4 atoms, 16×16×16 k-mesh, bands at 320 k-points, spin-polarised): 7 to 11 s each on 16 vCPUs (Intel Xeon).", "BoltzTraP2, band interpolation and Boltzmann transport, 3 runs (4 atoms, 7 bands): from 6 s (120 irreducible k-points) to 10 s (286 irreducible k-points) on 4 vCPUs (Intel Xeon), summing to 24 s.", "Together these used 11 vCPU-minutes."]}}